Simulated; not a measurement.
{"formula": "Tl2SeO4", "space_group": "Pnma", "property": "relaxed structure and ground state", "method": {"name": "r²SCAN+D3", "program": "dft", "in_general": "The crystal is relaxed with density functional theory in a plane-wave PAW code, using r²SCAN+D3, with spin. That is r²SCAN, a meta-GGA functional, with the D3(BJ) correction for dispersion forces. DFT starts from a learned potential's guess (PET-MAD or PET-OMat) where that lies near the starting structure, and from the starting structure too where the guess goes far. A few collinear magnetic orders are tried wherever a moment survives, and the relaxation keeps the starting symmetry unless such an order lowers it. All this is at 0 K, for perfectly ordered crystals, without zero-point energy, spin–orbit coupling or a Hubbard U. D3 adds an attraction between pairs of atoms, whose strength goes by their elements and their numbers of neighbours. It is used with Becke–Johnson damping and without its three-body term. D4 has one, but its pair terms differ too, since they depend on charges and have other fitted numbers. In the binding between layers, chains or molecules, that difference outweighed the triples in about half of 38 crystals that we compared. For some elements the pairs' strength can change abruptly with the number of neighbours, which put steps of up to 75 meV per atom in the energies of their measured crystals as we scaled the cells. Such steps turned up with Cr, Mn, Fe, Co, Ni, Ge, Mo, Tc, Ru, Pd, In, Sn, W, Re, Tl and Pb, though seldom with some of them.", "caveats": ["Spin–orbit coupling, which is left out, may narrow this gap. In our tests on 202 insulators with thallium, pooled over methods from PBE and r²SCAN to hybrids and G₀W₀, it took 0.15 eV off the gap in the median, and up to 1.0."]}, "notes": ["The dispersion term of r²SCAN+D3 can change abruptly with an atom's number of neighbours. As we scaled measured crystals' cells, this put steps of up to 6 meV per atom in the energies of some with Tl. We didn't check this crystal or its elements' references for such a step. One could make its cell and energy wrong."], "caution": "Some of these results are doubtful; see the notes after them.", "structure": {"cell": {"a": 7.947, "b": 5.955, "c": 10.985}, "sites": [["Tl", "4c", 0.0103, 0.25, 0.2126], ["Tl", "4c", 0.3308, 0.25, 0.9169], ["Se", "4c", 0.2851, 0.25, 0.574], ["O", "4c", 0.2235, 0.25, 0.4297], ["O", "4c", 0.4916, 0.25, 0.5845], ["O", "8d", 0.2072, 0.0219, 0.6386]], "relaxed_in": "r²SCAN+D3", "starting_structure": "a measured one from the Crystallography Open Database", "before_relaxation": {"space_group": "Pnma", "cell": {"a": 7.938, "b": 6.084, "c": 10.965}, "sites": [["Tl", "4c", 0.0017, 0.25, 0.2162], ["Tl", "4c", 0.3283, 0.25, 0.9164], ["Se", "4c", 0.2915, 0.25, 0.5784], ["O", "4c", 0.218, 0.25, 0.4399], ["O", "4c", 0.495, 0.25, 0.5768], ["O", "8d", 0.2202, 0.032, 0.6448]]}}, "values": {"volume_Å3_per_atom": 18.57, "density_g_per_cm3": 7.05, "formation_energy_eV_per_atom": -0.934, "band_gap_eV": 3.82, "least_direct_gap_eV": 3.82, "magnetic_order": "none"}, "measured": ["Measured at 30 K: a = 7.938 Å, b = 6.084 Å and c = 10.965 Å (Journal of Solid State Chemistry 177, 1127, 2004; COD 1533173). The relaxed volume is 1.8% smaller. In the measured cell, the relaxed fractional coordinates put every atom within 0.14 Å of its measured place."], "notes_on_the_results": {"notes": ["Relaxed Tl₂SeO₄: space group Pnma, 28 atoms in the primitive cell, 18.57 Å³ per atom, 7.05 g/cm³", "Neighbours: Tl1 has 9 O at 2.76 to 3.29 Å. Tl2 has 5 O (1 at 2.70, 2 at 2.94 and 2 at 3.01 Å) [2 more O at 3.34 Å]. Se has 4 O (3 at 1.65 and 1 at 1.66 Å) [SeO₄ tetrahedron]. O1 has 1 Se at 1.66 Å and 4 Tl (1 at 2.76, 1 at 2.93 and 2 at 3.01 Å). O2 has 1 Se at 1.65 Å and 4 Tl (1 at 2.70, 1 at 3.27 and 2 at 3.29 Å). O3 has 1 Se at 1.65 Å and 3 Tl (1 at 2.88, 1 at 2.89 and 1 at 2.94 Å). The shortest Tl–Se distance is 3.56 Å and Tl–Tl 3.94 Å.", "DFT ends in this structure both from the starting structure and from a learned potential's guess.", "Formation energy: −0.934 eV per atom, from hcp Tl (space group P6_3/mmc), trigonal Se (space group P3_121) and O₂ molecules.", "D3's coefficients for Tl aren't steady in this crystal. As its lengths go from 85% to 102%, their change moves D3's energy by 21 meV per atom, by the program s-dftd3. In our tests of HSE06+D3, crystals in which it moved by over 8 meV per atom typically came out 2% larger in volume than in r²SCAN+rVV10, and others 3% smaller. So this cell and its energy may be false.", "Magnetism: no moments survive from a start with parallel spins.", "Band gap (r²SCAN+D3): 3.82 eV, direct, at a point near k = (0.37, 0, 0). Spin–orbit coupling, which is left out, may narrow this gap. In our tests on 202 insulators with thallium, pooled over methods from PBE and r²SCAN to hybrids and G₀W₀, it took 0.15 eV off the gap in the median, and up to 1.0. Here k is in the reciprocal axes of the conventional cell."], "on_the_method": {"caveats": ["D3's coefficients for Tl aren't steady in this crystal. As its lengths go from 85% to 102%, their change moves D3's energy by 21 meV per atom, by the program s-dftd3. In our tests of HSE06+D3, crystals in which it moved by over 8 meV per atom typically came out 2% larger in volume than in r²SCAN+rVV10, and others 3% smaller. So this cell and its energy may be false.", "D3's coefficients change steeply with this crystal's size, which may have given it a false cell, energy, modulus or magnetic order."]}}, "run_times": {"this_calculation": ["The learned potential PET-MAD, first guess at the structure, which DFT may not use (28 atoms): 12 s on 4 vCPUs (AMD EPYC).", "r²SCAN+D3 single point, 2 runs (28 atoms, spin-polarised): 41 s (16 k-points) and 47 s (24 k-points) on 4 vCPUs (Intel Xeon).", "r²SCAN+D3 relaxation, 4 runs (28 atoms): from 9 s (12 k-points, 3 steps) to 37 s (80 k-points, 3 steps) on 16 vCPUs (Intel Xeon), summing to 97 s.", "r²SCAN+D3 single point with band energies (28 atoms, 24 k-points, bands at 60 k-points): 47 s on 16 vCPUs (Intel Xeon).", "r²SCAN+D3 single point with band energies (28 atoms, 24 k-points, bands at 8 k-points): 28 s on 4 vCPUs (Intel Xeon).", "s-dftd3, D3 dispersion energies at several volumes (28 atoms): 1 s on 4 vCPUs (AMD EPYC).", "Together these used 47 vCPU-minutes."]}}